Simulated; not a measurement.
{"formula": "La3Cu4Sn2Ge2", "space_group": "Immm", "property": "orbital make-up of the electronic states", "method": {"name": "r²SCAN, with Löwdin's projections of the states", "program": "our DFT code", "known_error": "In our tests on 61 crystals, our DFT code and VASP agreed within 0.05 eV on a centre and 1 point on a share nine times in ten, but another choice of orbitals often changes a share by 10 to 60% of itself, and typically moves a centre by 0.1 eV, or by 0.3 for an early metal's d and 0.7 for a metal's p."}, "notes": ["Our DFT code projects the states on free atoms' orbitals, made orthogonal by Löwdin's method, and our own script averages over energy, so counts and shares are approximate.", "A shell's centre is the mean energy of the middle 80% of its filled states, over all its element's atoms, and its marks are the means around their 10% and 90% points. Its count includes its share of the bonds, so a formally empty shell has one too.", "Energies are from the Fermi level, and states are counted down to −12 eV, or −17 for La 5d, Sn 5s, Sn 5p, Ge 4s and Ge 4p. A shell may have gaps between its marks, so its centre is a mean and needn't be a level. Weight in a distant band can pull a mark far out, and the centre too.", "Densities of states are of both spins, and are converged to about 5%, except beside narrow peaks and in dips. Those at the Fermi level are averaged over about 0.1 eV, so beside a steep edge they take in its tail.", "The rest of the states lies in shells that aren't named, such as most elements' outer s, or in no orbital, as between the atoms. Most metals' empty p shells aren't projected on, so their neighbours' counts and shares take in part of that weight.", "The d shell of La is wide enough to take in part of the neighbours' states, so its weight in the filled states and at the Fermi level can be too high.", "The f shell of La is empty in the free atom, so its count is mixed in from other states, and its weight in the filled states and at the Fermi level depends much on the projection.", "These states are calculated without spin–orbit coupling, which would split Sn 5p."], "structure": {"cell": {"a": 4.551, "b": 6.839, "c": 14.97}, "sites": [["La", "2a", 0, 0, 0], ["La", "4j", 0.5, 0, 0.3694], ["Cu", "8l", 0, 0.3182, 0.344], ["Sn", "4i", 0, 0, 0.2172], ["Ge", "4h", 0, 0.185, 0.5]], "relaxed_in": "r²SCAN", "starting_structure": "a calculated one from the Open Quantum Materials Database"}, "values": {"filled_shells": {"La 5d": {"electrons_per_atom": 2.3, "centre_eV": -2.36, "lower_mark_eV": -7.1, "upper_mark_eV": -0.4}, "La 4f": {"electrons_per_atom": 0.2, "centre_eV": -1.64, "lower_mark_eV": -4.6, "upper_mark_eV": -0.3}, "Cu 3d": {"electrons_per_atom": 9.7, "centre_eV": -2.9, "lower_mark_eV": -3.6, "upper_mark_eV": -2.0}, "Sn 5s": {"electrons_per_atom": 1.4, "centre_eV": -7.41, "lower_mark_eV": -8.5, "upper_mark_eV": -3.1}, "Sn 5p": {"electrons_per_atom": 3.2, "centre_eV": -2.29, "lower_mark_eV": -4.8, "upper_mark_eV": -0.5}, "Ge 4s": {"electrons_per_atom": 1.4, "centre_eV": -8.42, "lower_mark_eV": -9.7, "upper_mark_eV": -4.9}, "Ge 4p": {"electrons_per_atom": 3.0, "centre_eV": -2.33, "lower_mark_eV": -5.3, "upper_mark_eV": -0.7}}, "states_at_the_fermi_level_per_eV_per_atom": 0.25, "mean_states_per_eV_per_atom_in_ranges_from_the_fermi_level": {"−1.5 to 0 eV": 0.65, "−0.3 to 0 eV": 0.33, "0 to 0.3 eV": 0.18, "0 to 1.5 eV": 0.32}, "shares_at_the_fermi_level_percent": {"La 5d": 43, "Sn 5p": 23, "Cu 3d": 13, "Ge 4p": 9, "La 4f": 5, "Sn 5s": 1, "the rest": 6}, "states_at_the_fermi_level_per_eV_per_atom_of_its_element": {"La 5d": 0.4, "La 4f": 0.046, "Cu 3d": 0.088, "Sn 5s": 0.014, "Sn 5p": 0.32, "Ge 4s": 0.006, "Ge 4p": 0.13}}, "ground_state": {"method": "r²SCAN", "program": "our DFT code", "energy_above_hull_meV_per_atom": 0, "magnetic_order": "none"}, "notes_on_the_results": {"notes": ["Within 1.5 eV of the Fermi level the density of states, per eV and atom and averaged over about 0.1 eV, is highest (0.99) at −0.85 eV. Within 1.5 eV of the Fermi level it is lowest (0.16) at +0.25 eV."]}, "run_times": {"this_property": ["Our DFT code, r²SCAN single point with density of states (11 atoms, 8×8×8 k-mesh, 15×15×15 k-mesh for the density of states): 74 s on 16 vCPUs (AMD EPYC)."]}}